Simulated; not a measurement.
{"title": "XeF₂ breaking its Xe–F bond, on bare Nb(110)", "sort": "an etchant's dissociation", "process": "chemical etching, by neutral molecules or atoms in a vacuum, with no ions, light or solvent", "equation": "the surface + XeF₂(g) → F (on 3 Nb) + XeF (on 3 Nb)", "notation": "A star marks an atom that is bound to the rest of the solid, a dot a dangling bond, and (g) one molecule or atom in the gas.", "surface": "bare Nb(110).", "molecules": ["XeF₂, xenon difluoride"], "series": [{"series": "A molecule breaks one of its bonds on a bare surface (the surface: bare Nb(110))", "what_changes": "the etchant", "here": "XeF₂"}, {"series": "A molecule breaks one of its bonds on a bare surface (the etchant: XeF₂)", "what_changes": "the surface and its site", "here": "bare Nb(110)"}], "method": {"slab": "The slab was cut from the bulk crystal, with 4 atomic layers. The lowest 2 are held at the bulk's places. For this record DFT relaxed all but the 32 held atoms of the slab's 64 (Nb₆₄), in a periodic cell of 11.41 by 11.41 Å at 109° (1.23 nm²) that is 27.5 Å high.", "dft": "Plane-wave PAW DFT, with a cutoff of 570 eV (around which the plane waves fade out), a 3×3 mesh of k-points centred on Γ, Gaussian smearing of 0.2 eV and a dipole correction. Each gas is one molecule in a box, at the same cutoff. Structures were converged on r²SCAN+rVV10's own forces, to 0.03 eV/Å unless a doubt says otherwise, by our optimiser, in which a learned potential only chooses the next point. Each energy is then a single point with a search for lower electronic states, magnetic ones included. The values in rev-vdW-DF2 and RPBE are such single points on r²SCAN+rVV10's structures, and not those methods' own minima or saddles. RPBE has no dispersion term, so can put a state that dispersion binds, as it does a large adsorbed molecule, far too high.", "search": "Paths were searched with the potential PET-MAD (PET-MAD-S 1.6, learned from r²SCAN without spin), with D3(BJ) added. From 1 choice of reacting atoms it relaxed 80 poses with the bonds half made, tried to climb from 16 of them to saddles, and drove the bonds from 10 other starts, and found 10 paths, repeats included. One of the lowest paths was then tried in DFT. A lower path, or another reaction altogether, may exist. Any barrier between the gas and the path's start wasn't searched for in DFT. Beside those counts, a second search from 29 new starts, with another learned potential, offered DFT no further path. The lowest product was sought from poses of the whole gas, and then by 336 relaxations in another learned potential, with the fragments set down at random sites or as in like cases' products. DFT relaxed 4 of the forms that those searches gave. The times that are listed leave out those searches' runs on the potentials.", "zero_point_terms": "They are harmonic, from the vibrations of 4 atoms at and around the reacting bonds, with all the others held."}, "known_errors": ["This sort of step hasn't been checked against measurements. Where 17 saddles from the same search were set against experiments, mostly for small molecules on silicon and metals, r²SCAN+rVV10's energy from the gas was off by 0.38 eV on average (70% of their mean size), and too low in 16. In a related check of 14 measured bonds of H, O, Cl and I atoms to metals, r²SCAN+rVV10 overbound by a mean 12% (28% in the four with a halogen), where RPBE erred by 5%.", "In a random 44 steps with a whole barrier, a harder search from another seed moved that by a mean 0.04 eV (3%), and lowered no highest saddle by over 0.05 eV, but in two it found only a barrier 0.3 or 0.5 eV (5 or 48%) higher. Of eight with a partial or stray path, it lowered one by 1.05 eV (75% of those barriers' mean). Of 11 with no barrier, it gave a saddle in one. ", "Energies are electronic ones, extrapolated to no smearing, with no zero-point, thermal or entropy terms and no spin–orbit coupling. They hold for this slab and coverage, and the slab's size wasn't varied for this case."], "reacting_bonds": {"mechanism_searched": "One Xe–F bond parts. The halves were drawn towards open atoms of the surface, but are free to end anywhere, or to part further.", "site_and_mechanism": "with only F drawn to Nb", "bonds_to_break": ["F66–Xe65"], "pairs_that_the_search_drew_together": ["Nb49–F66"]}, "outcome": "No barrier was found along this path. DFT followed it downhill to the reacted state. It starts 0.19 eV below the reactants apart, with the gas's nearest atom 3.7 Å from one of the surface's. The lowest product found with no other bond of the gas parted is another form of F (on 3 Nb) + XeF (on 3 Nb). At another site the product's fragments didn't hold, but parted further as DFT relaxed them, for a reaction energy of -8.83 eV in r²SCAN+rVV10.", "values": [{"quantity": "barrier from the path's start to its end", "definition": "No saddle was found, in r²SCAN+rVV10. The other methods didn't test that.", "eV": {"r²SCAN+rVV10": 0.0}}, {"quantity": "reaction energy", "definition": "The energy of the path's end less that of the reactants apart. It's negative where the step releases energy. The product is the minimum in which this path ends, and may not be the lowest.", "eV": {"r²SCAN+rVV10": -4.8, "rev-vdW-DF2": -4.28, "RPBE": -3.54}, "agreement": "The slab's 2 methods with dispersion agree on the sign, and span 0.52 eV, or 11% of r²SCAN+rVV10's value. RPBE, without dispersion, has the same sign as r²SCAN+rVV10.", "zero_point_term_to_add_eV": {"r²SCAN+rVV10": -0.01}}, {"quantity": "reaction energy to the lowest product found", "definition": "The energy of the same bond's splitting, to the lowest product of a separate search over sites and conformers, which a learned potential proposed and DFT relaxed. No path to that product was calculated. This case's series take this value. In it Xe65 is bonded to F67, Nb52, Nb53 and Nb49; F66 is bonded to Nb64, Nb61 and Nb49.", "eV": {"r²SCAN+rVV10": -4.86, "rev-vdW-DF2": -4.32, "RPBE": -3.56}, "agreement": "The slab's 2 methods with dispersion agree on the sign, and span 0.54 eV, or 11% of r²SCAN+rVV10's value. RPBE, without dispersion, has the same sign as r²SCAN+rVV10."}], "states": {"about": "All of these are r²SCAN+rVV10's, unless a key names another method. An atom's number is its place in the cell, and a bonded neighbour is any atom within about 1.3 times the sum of the covalent radii, which at a saddle can be a mere contact. Energies count from the surface before the step, with any arriving gas far away. Where a molecule has no bound empty level, its LUMO is a state of its box. A d band's centre is taken from 10 eV below the Fermi level to 5 eV above. The dipole is the whole cell's, and is positive where its positive end is on top.", "in_order": [{"state": "the surface before the step", "is": "a minimum", "bonded_neighbours_Å": {"Nb49": "10 Nb at 2.77 to 3.29"}, "bader_charges_e": {"Nb49": -0.11}, "work_function_eV": 4.67, "d_band_centres_from_the_fermi_level_eV": {"Nb49": 0.74}, "dipole_e_Å": 0.04}, {"state": "the arriving gas", "is": "a molecule of XeF₂", "lengths_Å": {"F66–Xe65": 1.99}, "bonded_neighbours_Å": {"Xe65": "F66 1.99, F67 1.99", "F66": "Xe65 1.99"}, "bader_charges_e": {"Xe65": 1.21, "F66": -0.6}, "homo_lumo_gap_eV": {"r²SCAN+rVV10": 4.71}}, {"state": "the path's start", "is": "no minimum, but the point from which DFT's free relaxation began, as the potential's search placed it", "energy_eV": -0.19, "lengths_Å": {"F66–Xe65": 2.03, "Nb49–F66": 3.7}}, {"state": "the path's end", "is": "a minimum", "energy_eV": -4.8, "lengths_Å": {"F66–Xe65": 3.54, "Nb49–F66": 2.25}, "bonded_neighbours_Å": {"Nb49": "F66 2.25, 10 Nb at 2.79 to 3.34, Xe65 3.12", "Xe65": "F67 2.24, Nb54 3.07, Nb50 3.09, Nb49 3.12", "F66": "Nb61 2.22, Nb64 2.22, Nb49 2.25"}, "bader_charges_e": {"Nb49": 0.3, "Xe65": 0.14, "F66": -0.79, "sum over the atoms from the gas": -1.35}, "work_function_eV": 5.98, "dipole_e_Å": -0.86, "other_bonds_since_the_reactants": "Nb49–Xe65, Nb50–Xe65, Nb54–Xe65, Nb61–F66 and Nb64–F66 formed"}]}, "structures": {"about": "Positions in Å of the reacting groups and the atoms that hold them, with the vacuum along +z. The minima and saddles are r²SCAN+rVV10's. The slab is periodic in its plane, so two bonded atoms may be printed a cell apart.", "the path's start": "Nb49 3.80 5.38 12.94; Nb50 2.85 8.06 12.90; Nb54 5.70 8.07 12.90; Nb61 0.95 5.38 12.90; Nb64 1.90 2.69 12.90; Xe65 3.37 4.98 18.63; F66 3.36 5.04 16.60; F67 3.38 4.93 20.63", "the path's end": "Nb49 3.86 5.29 12.97; Nb50 2.76 8.14 12.90; Nb54 5.74 8.03 12.92; Nb61 0.83 5.46 12.92; Nb64 1.93 2.70 12.96; Xe65 4.23 7.15 15.44; F66 2.24 4.45 14.29; F67 4.30 7.43 17.67"}, "run_times": ["search for the step's paths with the learned potential PET-MAD and D3(BJ) (67 atoms): 545 s on 16 vCPUs (AMD EPYC).", "starts for a second search with the learned potential PET-MAD and D3(BJ) (67 atoms): 284 s on 8 vCPUs (AMD EPYC).", "searches for saddles and their ends with a learned potential, and not DFT (67 atoms): 16 s on one shared H100.", "r²SCAN+rVV10 relaxation, with the learned potential PET-MAD choosing the steps, 5 runs (64 to 67 atoms): 198 to 1,944 s each on 16 vCPUs (AMD EPYC 9755, Intel Xeon 6975P-C).", "r²SCAN+rVV10 single point, with a search for lower electronic states, 7 runs (64 to 67 atoms): 1,504 to 2,925 s each on 16 vCPUs (AMD EPYC 9755, Intel Xeon, Intel Xeon 6975P-C).", "r²SCAN+rVV10 relaxation of a molecule in the DFT code, with the learned potential PET-MAD choosing the steps (3 atoms): 23 s on 8 vCPUs (AMD EPYC).", "r²SCAN+rVV10 single point of a molecule in the DFT code, with a search for lower electronic states (3 atoms): 21 s on 8 vCPUs (AMD EPYC).", "r²SCAN+rVV10 search for saddles and their ends in the DFT code, with the learned potential PET-MAD choosing the steps (67 atoms): 1,591 s on 16 vCPUs (AMD EPYC).", "rev-vdW-DF2 single point, with a search for lower electronic states, 3 runs (64 to 67 atoms): 492 to 669 s each on 16 vCPUs (Intel Xeon, Intel Xeon 6975P-C).", "RPBE single point, with a search for lower electronic states, 3 runs (64 to 67 atoms): 549 to 1,153 s each on 16 vCPUs (AMD EPYC, Intel Xeon, Intel Xeon 6975P-C).", "rev-vdW-DF2 single point of a molecule in the DFT code, with a search for lower electronic states (3 atoms): 26 s on 8 vCPUs (Intel Xeon).", "RPBE single point of a molecule in the DFT code, with a search for lower electronic states (3 atoms): 15 s on 8 vCPUs (Intel Xeon).", "r²SCAN+rVV10 force constants by finite differences in the DFT code, 2 runs (64 to 67 atoms): 318 to 1,551 s each on 16 vCPUs (AMD EPYC, Intel Xeon).", "r²SCAN+rVV10 force constants by finite differences in the DFT code (3 atoms): 111 s on 8 vCPUs (Intel Xeon)."]}